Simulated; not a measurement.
{"formula": "Pr2O2S", "space_group": "P-3m1", "property": "infrared spectrum", "method": {"name": "r²SCAN, from the harmonic vibrations at Γ and the Born charges", "program": "our DFT code", "known_error": "In our tests of r²SCAN on 200 measured infrared and Raman lines of 41 crystals, half of the frequencies were within 1.6% and nine in ten within 7%, soft ones worst, but no intensity was compared with a measurement; none of those tests used our PAW files with 4f in the core."}, "notes": ["By symmetry, the optical modes are 2A1g + 2Eg, seen in Raman spectra alone; and 2A2u + 2Eu, seen in infrared spectra alone.", "Only a few kinds of bond are examined in naming a mode's motion, so it may also stretch others.", "The lines are at their harmonic, transverse frequencies. Stability away from Γ wasn't calculated. Intensities are areas, averaged over directions and for a mole of the formula as it's written. A relative one has the largest as 100, and is null where symmetry forbids the line. Brackets give the direction of the field that is absorbed. Only the main shares of the kinetic energy are given.", "The remaining notes are on the crystal's structure and ground state.", "Pr is calculated as trivalent, with its 4f electrons held in the core, so their moment and levels are left out. Its PAW file is pslibrary's, regenerated with an added f projector that was set by agreement with VASP.", "Pr's filled 4f level can really lie above the anions' bands, and narrow the gap greatly.", "The gap in r²SCAN is usually too narrow, unless a real 4f level lies inside it."], "values": {"infrared_active_lines": 4, "strongest_line_cm-1": 344, "its_intensity_km_per_mol": 1931, "total_intensity_km_per_mol": 3922, "highest_polar_longitudinal_frequency_cm-1": 527, "lines": [{"frequency_cm-1": 107, "symmetry": "Eg", "relative_intensity": null, "raman_active": true, "kinetic_energy": "Pr 98%"}, {"frequency_cm-1": 196, "symmetry": "Eu (⊥ c)", "relative_intensity": 34, "raman_active": false, "kinetic_energy": "S 89%"}, {"frequency_cm-1": 201, "symmetry": "A1g", "relative_intensity": null, "raman_active": true, "kinetic_energy": "Pr 99%"}, {"frequency_cm-1": 235, "symmetry": "A2u (∥ c)", "relative_intensity": 37, "raman_active": false, "kinetic_energy": "S 76%, Pr 15%"}, {"frequency_cm-1": 344, "symmetry": "Eu (⊥ c)", "relative_intensity": 100, "raman_active": false, "kinetic_energy": "O 91%", "motion": "stretches Pr–O"}, {"frequency_cm-1": 398, "symmetry": "Eg", "relative_intensity": null, "raman_active": true, "kinetic_energy": "O 98%", "motion": "stretches Pr–O"}, {"frequency_cm-1": 419, "symmetry": "A1g", "relative_intensity": null, "raman_active": true, "kinetic_energy": "O 99%", "motion": "stretches Pr–O"}, {"frequency_cm-1": 420, "symmetry": "A2u (∥ c)", "relative_intensity": 32, "raman_active": false, "kinetic_energy": "O 82%", "motion": "stretches Pr–O"}]}, "structure": {"cell": {"a": 4.014, "c": 6.896}, "sites": [["Pr", "2d", "1/3", "2/3", 0.2803], ["O", "2d", "1/3", "2/3", 0.629], ["S", "1a", 0, 0, 0]], "relaxed_in": "r²SCAN", "starting_structure": "a calculated one from the Materials Project"}, "ground_state": {"method": "r²SCAN", "program": "our DFT code", "energy_above_hull_meV_per_atom": 0, "magnetic_order_without_4f_moments": "none"}, "notes_on_the_results": {"notes": ["The Born charges, as means over directions and each element's atoms, are 3.93 for Pr, −2.76 for O and −2.34 for S."]}, "run_times": {"this_property": ["Our DFT code, r²SCAN DFPT Γ-point phonons, permittivity and Born charges with their ground state (5 atoms, 144 k-points, 144-point k-mesh for the field's response in a reduced basis, 600-point k-mesh for the sum of the electric susceptibility): 1.8 min on 4 vCPUs (AMD EPYC)."]}}